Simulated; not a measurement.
{"formula": "Zr2Rh4Ir2B", "space_group": "I4/mmm", "property": "plasma frequency and Fermi velocity", "method": {"name": "r²SCAN", "program": "The DFT code and BoltzTraP2 26.3.1", "known_error": "In our tests on 28 metals, its plasma frequencies missed the measured ones by 13% in the median and were mostly too high, most of all in the magnets Fe and FeSn, at 1.7 and 2.6 times the measured."}, "notes": ["BoltzTraP2 interpolated the bands from 349 irreducible k-points. The sums over the Fermi surface are at 300 K, without spin–orbit coupling. The plasma frequency is Drude's, unscreened. All electrons are taken to have one mean free path λ, which isn't calculated. Correlations that make electrons heavier are left out."], "values": {"plasma_frequency_eV": 4.64, "rms_fermi_velocity_1e5_m_per_s": 4.63, "resistivity_times_mean_free_path_1e-16_ohm_m2": 11.3, "lowest_plasma_frequency_eV": 4.55, "highest_plasma_frequency_eV": 4.83, "resistivity_times_mean_free_path_along_best_axis_1e-16_ohm_m2": 10.8, "resistivity_times_mean_free_path_along_worst_axis_1e-16_ohm_m2": 11.6}, "structure": {"cell": {"a": 5.682, "c": 8.032}, "sites": [["Zr", "4d", 0, 0.5, 0.25], ["Rh", "8h", 0.2578, 0.2578, 0], ["Ir", "4e", 0, 0, 0.2568], ["B", "2a", 0, 0, 0]], "relaxed_in": "r²SCAN", "starting_structure": "a calculated one from the Alexandria database"}, "ground_state": {"method": "r²SCAN", "program": "dft", "energy_above_hull_meV_per_atom": 0, "magnetic_order": "none"}, "notes_on_the_results": {"notes": ["The plasma frequency is 4.55 eV in the ab plane and 4.83 along c, with a root mean square of 4.64. On their own k-mesh, these sums have 0.55 states per eV and atom at the Fermi level.", "The resistivity times λ is 11.6 × 10⁻¹⁶ Ω m² in the ab plane and 10.8 along c, with a harmonic mean of 11.3."]}, "run_times": {"this_property": ["r²SCAN single point with band energies, 2 runs (9 atoms, 7×7×7 k-mesh): 13 s (bands at 59 k-points) and 18 s (bands at 150 k-points) on 4 vCPUs (AMD EPYC).", "r²SCAN single point with band energies, 3 runs (9 atoms, 7×7×7 k-mesh): from 9 s (bands at 349 k-points) to 13 s (bands at 320 k-points) on 16 vCPUs (AMD EPYC), summing to 35 s.", "BoltzTraP2, band interpolation and Boltzmann transport, 3 runs (9 atoms, 9 bands): from 9 s (59 irreducible k-points) to 13 s (349 irreducible k-points) on 4 vCPUs (AMD EPYC), summing to 34 s.", "Together these used 14 vCPU-minutes."]}}